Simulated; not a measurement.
{"formula": "CaNiP2O7", "space_group": "P-1", "property": "lattice thermal conductivity", "of": {"temperature_K": 300}, "method": {"name": "the phonons' Boltzmann equation with three-phonon, four-phonon and isotope scattering but none by spins, and wave-like tunnelling between branches, on forces from r²SCAN+U", "program": "The DFT code, phono3py 4.13 and FourPhonon 1.3, with our own scripts for the force constants", "known_error": "In our test of r²SCAN near 300 K on 44 crystals that are bonded in three dimensions, it lay typically 13% above single crystals' measured values and 50% above polycrystals', and one in ten was off by a factor of 2. None of those was a metal or a magnet, or held hydrogen."}, "notes": ["The conductivity is a mean over directions, for the perfect lattice as it is at 0 K, whether or not that survives to this temperature.", "The force constants were fitted to the forces in 70 randomly displaced supercells, with Born charges found by perturbation theory with PBEsol+U, on the crystal as relaxed in that, with a U of 6.2 eV on Ni.", "The forces are those of the antiferromagnetic state that was calculated, at 0 K. Heat that the spins carry is left out, and so is their scattering of phonons. That scattering would lower the lattice's part, above all where the spins are disordered. In our test at 300 K, MnF₂, MnO and MnTe, and NiO and Fe₂O₃ with a U, came out at 0.7 to 1.4 times their measured conductivities, but Cr₂O₃ at 3.4 times.", "The strongest bonds set the cubic forces' share, which says little of a loosely held atom.", "The carriers' medians are weighted by the heat that each mode carries, and that of the free path needn't be the product of the other two. These medians follow whichever modes still carry the heat, so more scattering can raise them.", "Branches are counted from the lowest at each wavevector.", "The phonons' mesh has 343 wavevectors, and a listed mode's share of the heat is that of all its equivalent wavevectors together. The modes nearest Γ also stand for the longer waves that the mesh misses, so their shares, and those of the lowest frequencies, depend on the mesh.", "Tunnelling between branches is in the conductivity, and is left out of the shares of the heat and of the medians.", "The grains' walls are taken to scatter every phonon. The values by axis within one grain have the bulk crystal's tunnelling.", "An element's sites are numbered in the order in which the structure lists them.", "The heat capacity and the diffusivity too are the vibrations' alone.", "Wavevectors q are in the reciprocal axes of the conventional cell.", "The remaining notes are on the crystal's structure and ground state.", "In our tests on oxides of divalent Mn or Ni, the gap in r²SCAN with a U was mostly too narrow, by up to 1.8 eV.", "r²SCAN+U can choose the wrong magnetic order, or give one to a crystal that really has none."], "values": {"conductivity_W_per_m_K": 2.2, "conductivity_by_axis_W_per_m_K": {"a": 2.2, "b": 2.6, "c": 1.9}, "principal_conductivities_W_per_m_K": [1.7, 2.3, 2.6], "isotopically_pure_conductivity_W_per_m_K": 2.2, "conductivity_in_100_nm_grains_W_per_m_K": 2.0, "conductivity_by_axis_within_one_100_nm_grain_W_per_m_K": {"a": 1.9, "b": 2.3, "c": 1.7}, "frequency_below_which_heat_is_carried_in_100_nm_grains_cm-1": {"50%": 98, "90%": 297}, "percent_of_heat_by_the_lowest_three_branches_in_100_nm_grains": 51, "lattice_thermal_diffusivity_mm2_per_s": 0.91, "isochoric_heat_capacity_MJ_per_m3_K": 2.42, "heat_carriers": {"median_free_path_nm": 5.6, "median_speed_km_per_s": 3.0, "median_lifetime_ps": 1.9, "percent_of_heat_capacity_that_carries_half_the_heat": 1.1}, "frequency_below_which_heat_is_carried_cm-1": {"50%": 76, "90%": 275}, "percent_of_heat_by_frequency_cm-1": {"0 to 50": 27, "50 to 100": 30, "100 to 150": 15, "150 to 200": 9, "200 to 250": 6, "250 to 300": 3, "300 to 350": 2, "350 to 400": 1, "400 to 450": 1, "over 450": 5}, "percent_of_heat_by_branch": {"1": 20, "2": 21, "3": 16, "4": 4, "5": 4, "6": 3, "7 to 66": 32}, "modes_that_carry_the_most_heat": [{"branch": 1, "at": "q = (1/7, 0, 0)", "equivalent_wavevectors": 2, "frequency_cm-1": 26, "speed_km_per_s": 3.6, "lifetime_ps": 29, "percent_of_heat": 4.0}, {"branch": 3, "at": "q = (0, 1/7, 0)", "equivalent_wavevectors": 2, "frequency_cm-1": 59, "speed_km_per_s": 7.0, "lifetime_ps": 6.1, "percent_of_heat": 3.1}, {"branch": 1, "at": "q = (0, 1/7, 0)", "equivalent_wavevectors": 2, "frequency_cm-1": 26, "speed_km_per_s": 3.3, "lifetime_ps": 24, "percent_of_heat": 2.7}, {"branch": 2, "at": "q = (0, 1/7, 0)", "equivalent_wavevectors": 2, "frequency_cm-1": 33, "speed_km_per_s": 4.1, "lifetime_ps": 12, "percent_of_heat": 2.1}, {"branch": 2, "at": "q = (1/7, 0, −1/7)", "equivalent_wavevectors": 2, "frequency_cm-1": 37, "speed_km_per_s": 3.5, "lifetime_ps": 16, "percent_of_heat": 1.9}, {"branch": 3, "at": "q = (1/7, 0, 0)", "equivalent_wavevectors": 2, "frequency_cm-1": 51, "speed_km_per_s": 6.5, "lifetime_ps": 4.1, "percent_of_heat": 1.8}, {"branch": 2, "at": "q = (0, 1/7, 1/7)", "equivalent_wavevectors": 2, "frequency_cm-1": 38, "speed_km_per_s": 4.6, "lifetime_ps": 7.9, "percent_of_heat": 1.8}, {"branch": 3, "at": "q = (1/7, 1/7, 0)", "equivalent_wavevectors": 2, "frequency_cm-1": 71, "speed_km_per_s": 6.6, "lifetime_ps": 4.0, "percent_of_heat": 1.7}], "heat_capacity_weighted_anharmonic_linewidth_percent_of_frequency": 3.2, "cubic_forces_at_classical_thermal_displacements_percent_of_harmonic": 13, "four_phonon_percent_of_heat_carrying_phonons_scattering": 14, "tunnelling_percent_of_conductivity": 24}, "structure": {"cell": {"a": 6.4, "b": 6.512, "c": 6.576, "alpha": 66.28, "beta": 87.6, "gamma": 82.68}, "sites": [["Ca", "2i", 0.1358, 0.2341, 0.3149], ["Ni", "2i", 0.3532, 0.4003, 0.7215], ["P", "2i", 0.1412, 0.7316, 0.2483], ["P", "2i", 0.3738, 0.8605, 0.8286], ["O", "2i", 0.0303, 0.3923, 0.7901], ["O", "2i", 0.0644, 0.8833, 0.3636], ["O", "2i", 0.2228, 0.8953, 0.0176], ["O", "2i", 0.2715, 0.7056, 0.7535], ["O", "2i", 0.3277, 0.5511, 0.3658], ["O", "2i", 0.3776, 0.1012, 0.656], ["O", "2i", 0.4113, 0.246, 0.0609]], "relaxed_in": "r²SCAN+U (U = 2.4 eV on Ni)", "starting_structure": "a measured one from the Crystallography Open Database"}, "ground_state": {"method": "r²SCAN+U", "program": "dft", "energy_above_hull_meV_per_atom": 5, "magnetic_order": "antiferromagnetic"}, "notes_on_the_results": {"notes": ["The direction of the lowest principal value lies 27° from the normal to a and b.", "The conductivity would be 15% higher without four-phonon scattering, and unchanged in the relaxation-time approximation.", "Our own correction for the longest sound waves, which phono3py's mesh samples poorly, gives 11% of the conductivity.", "Tunnelling isn't calculated again for the mean values without four-phonon scattering, with one isotope of each element and in grains, but is held at 0.53 W/(m K).", "By the fitted force constants, the lowest optical mode at Γ is 85 cm⁻¹, with 76% of its kinetic energy on Ca and 21% on O (10% on O1); and the lowest mode of the waves that double the cell, at q = (0, 1/2, 1/2), is 46 cm⁻¹, with 40% of its kinetic energy on O (15% on O1), 31% on Ca, 16% on Ni and 13% on P.", "A separate calculation of its harmonic spectrum, by frozen waves, found no imaginary mode at its own wavevectors."]}, "run_times": {"this_property": ["Drawing of randomly displaced supercells: 6 s on 4 vCPUs (AMD EPYC).", "r²SCAN+U single point, 74 runs (spin-polarised): from 17 s (132 atoms, 1 k-point) to 2.5 min (176 atoms, 4 k-points) on 16 vCPUs, summing to 85 min.", "PBEsol+U single point, 2 runs (44 atoms, spin-polarised): 14 s (24 k-points) and 34 s (96 k-points) on 16 vCPUs (AMD EPYC).", "PBEsol+U relaxation (44 atoms, 24 k-points, spin-polarised, 8 steps): 35 s on 16 vCPUs (AMD EPYC).", "PBEsol+U single point with band energies, 2 runs (44 atoms, 96 k-points, spin-polarised): 75 s (bands at 68 k-points) and 3.4 min (bands at 91 k-points) on 16 vCPUs.", "PBEsol+U DFPT permittivity and Born charges with their ground state (44 atoms, 24 k-points, spin-polarised): 11 min on 16 vCPUs (AMD EPYC).", "phono3py and FourPhonon, phonon Boltzmann transport with three-phonon scattering and randomly sampled four-phonon processes, after a fit of force constants to given forces (22 atoms, 343 three-phonon q-points): 18 min on 16 vCPUs (AMD EPYC).", "Together these used 32 vCPU-hours."]}}